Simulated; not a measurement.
{"material": "amorphous SiO₂/largely crystalline HfO₂ with an oxide layer of 75% Al and 25% W", "family": "dipole layers between amorphous silica and largely crystalline hafnia", "design": {"dopant": "W", "codopant": "Al", "share": 75}, "added_cations_1e14_per_cm2": {"Al": 5.44, "W": 1.81}, "method": "Learned potentials made this structure. NEP89 quenched the two films, and PET-MAD relaxed them, and then, with every mass set to 25 u, melted the middle of the stack at 5000 K, held it at 3200 K for 4.5 ps, cooled it to 1400 K in 9 ps and then to 100 K, and relaxed it. r²SCAN at 500 eV (PAW, Γ point, dipole correction) then relaxed it for up to 12 steps, towards 0.12 eV/Å. Atoms tagged 0 stayed where the potentials put them, and those tagged 2 moved as one body. The undoped stacks' and crystalline oxides' values were calculated beforehand in the DFT code, with the same PAW files. A threshold shift is the vacuum step of a blank, which is the same stack with a layer of HfO₂, less this stack's.", "check_against_measurements": "This method missed its check: for six elements, differences between mean shifts were 0.32 V off, where 0.25 was allowed and predicting no change gives 0.44. That supports a large change's direction, and not its size. The other quantities are unchecked. Measured with Al alone, in other stacks: +40 mV for each 10¹⁴/cm² (Suarez-Segovia et al., IEEE Electron Device Letters), and +0.12 V for 0.56 nm of its oxide (Zheng et al., IEEE Transactions on Electron Devices, 2022). No measured shift was compared for W.", "limits": "There is no silicon channel, gate metal or fixed charge, and the layer was put at the interface by hand. The potentials have no explicit long-range electrostatics. PET-MAD's energies favour large dipoles more than r²SCAN's do, so it probably exaggerates differences between layers. The slab's free faces can set its gap. The melt's height is fixed by an assumed volume for each oxide, which the added thickness mostly repeats.", "note": "This is one small glass. Its step scatters from glass to glass by 0.6 to 1.2 V, depending on the layer, so only the mean of many is a prediction. A state's shares are as the DFT code divides it among the atoms, and another division would give other shares.", "zero_of_the_shifts": "The blank only adds HfO₂ to HfO₂, which should shift nothing, yet its vacuum step lies 0.26 ± 0.05 V from that of the stack with no layer, for an unknown cause. So the zero of these shifts is unsure by about that much, and those from the blank were mostly more negative than the measured ones.", "threshold_shift_of_all_cells_V": {"mean": 0.065, "standard_error": 0.077, "cells": 125, "mean_from_the_stack_with_no_layer": 0.329}, "r2SCAN": {"vacuum_step_hafnia_less_silica_eV": -1.431, "slab_gap_eV": 3.57, "highest_filled_state_shares": {"Si": 0.0, "O": 0.96, "Hf": 0.04, "Al": 0.0, "W": 0.0}, "lowest_empty_state_shares": {"Si": 0.0, "O": 0.41, "Hf": 0.06, "Al": 0.0, "W": 0.53}, "threshold_shift_V": -0.501, "largest_force_left_eV_per_angstrom": 0.115, "dopants": {"Al": {"effective_coordination_number": 4.19, "oxygen_bond_angstrom": 1.786, "share_of_its_oxygens_on_Si": 0.33, "share_of_its_oxygens_on_Hf": 0.71}, "W": {"effective_coordination_number": 3.96, "oxygen_bond_angstrom": 1.783, "share_of_its_oxygens_on_Si": 0.0, "share_of_its_oxygens_on_Hf": 0.75}}, "Si_O_Si_bridges": 43, "oxygens_on_one_Si": 10, "O_O_bonds": 0}, "structure_from_the_learned_potentials": {"cell_angstrom": [10.5, 10.5, 29.0], "elements": "Si O O O O Si Si O O O Si O Si O O Si Si O Si Si O O O O O O O Si O O Si O O O O O O O Si O Si Si O O Si O Si O O O O Si O O O O Si O O O Si O O Si O O Si O O Si Si Si O Hf Hf O O O O O O O O Hf O Hf O O O O O Hf O Hf O Hf O O O O O Hf Hf O O Hf Hf O O O O O Hf Hf O O O O Hf Hf O O O O Hf Hf O O O O Hf Hf O O Hf Hf O Hf Hf O O O Hf O Al O O O O O W Al O Al O O Al O O Al Al O O O O W O", "tags": "00000101101101110010101010110010110000110110010101101101111000011010010022122212111111222121212112212111221211122211112212211211122222211221221111111111111111111111111", "positions_angstrom": [[2.89, 8.423, 5.763], [7.888, 6.806, 6.112], [8.286, 2.009, 7.09], [9.665, 8.575, 5.615], [4.387, 8.602, 5.188], [8.989, 2.626, 11.523], [6.776, 9.222, 8.645], [4.247, 3.721, 9.58], [0.85, 4.179, 12.849], [8.072, 8.752, 7.781], [1.329, 7.956, 13.371], [10.32, 5.642, 10.739], [1.938, 3.24, 6.83], [7.05, 0.028, 9.553], [9.021, 3.175, 13.063], [8.932, 5.263, 9.925], [1.843, 8.073, 8.304], [3.144, 2.26, 6.351], [9.74, 4.299, 16.701], [1.388, 6.0, 6.305], [5.834, 2.065, 10.559], [4.971, 0.527, 5.598], [3.549, 10.062, 10.866], [1.742, 9.541, 5.406], [7.711, 6.048, 10.614], [8.966, 5.626, 8.3], [10.129, 4.47, 15.147], [10.378, 3.472, 13.91], [0.643, 9.047, 7.763], [0.4, 2.81, 6.526], [0.723, 1.325, 9.971], [2.182, 4.626, 6.067], [6.417, 7.639, 12.378], [8.64, 3.7, 10.352], [7.006, 9.18, 5.353], [5.868, 2.868, 6.042], [1.496, 6.551, 7.837], [10.315, 5.756, 6.008], [2.119, 9.395, 10.818], [6.393, 8.081, 9.722], [8.16, 8.385, 6.187], [6.706, 0.772, 10.94], [8.064, 1.314, 11.588], [10.125, 0.452, 6.136], [8.85, 5.644, 6.676], [0.892, 10.27, 10.268], [0.329, 9.528, 6.225], [2.104, 8.072, 9.879], [4.987, 1.571, 8.102], [2.213, 1.97, 10.2], [1.682, 9.126, 12.354], [9.874, 1.693, 7.107], [10.445, 2.07, 11.163], [5.89, 10.473, 12.108], [2.157, 7.042, 5.328], [8.613, 8.419, 11.262], [7.242, 7.541, 10.999], [2.245, 4.69, 10.785], [10.261, 8.102, 13.799], [5.635, 9.435, 7.518], [4.702, 1.822, 6.509], [6.578, 3.609, 8.404], [3.113, 8.473, 7.38], [1.088, 5.298, 11.709], [1.993, 8.304, 14.82], [1.97, 3.516, 8.415], [2.687, 3.48, 9.833], [10.328, 1.296, 8.592], [8.047, 4.34, 6.212], [5.434, 2.737, 9.159], [7.188, 3.207, 6.934], [5.518, 9.542, 5.905], [3.474, 2.118, 21.984], [10.473, 0.648, 23.377], [0.198, 8.41, 16.272], [6.969, 2.118, 21.989], [5.218, 4.605, 23.754], [5.224, 7.047, 23.805], [5.232, 8.799, 20.105], [5.225, 9.855, 23.75], [9.449, 2.688, 17.046], [2.415, 0.748, 15.669], [8.704, 8.827, 20.152], [3.494, 9.27, 19.321], [0.623, 2.174, 14.58], [10.447, 4.608, 19.773], [10.47, 4.646, 21.797], [10.468, 7.369, 21.992], [10.478, 9.897, 21.793], [9.716, 10.211, 15.921], [1.726, 9.852, 23.748], [3.99, 8.546, 15.488], [3.47, 4.647, 21.799], [3.357, 2.828, 19.241], [10.471, 2.121, 21.991], [6.922, 4.598, 19.655], [9.916, 0.838, 18.686], [3.471, 7.367, 21.995], [8.719, 4.606, 23.753], [8.511, 5.268, 16.942], [6.975, 7.365, 21.986], [0.471, 1.158, 16.777], [8.218, 6.955, 17.975], [3.256, 4.582, 18.041], [1.725, 1.794, 23.801], [3.474, 0.648, 23.376], [6.221, 2.565, 16.622], [8.717, 7.05, 23.812], [7.8, 9.567, 13.815], [7.21, 3.299, 18.128], [8.848, 3.235, 20.055], [3.477, 9.892, 21.794], [6.972, 5.899, 23.381], [8.72, 3.236, 22.279], [5.17, 3.479, 20.065], [3.331, 1.517, 13.054], [5.831, 4.012, 15.265], [6.98, 0.925, 15.997], [6.97, 0.65, 23.38], [8.721, 8.485, 22.277], [3.502, 0.746, 19.176], [1.719, 4.602, 23.753], [8.725, 9.858, 23.745], [8.829, 5.786, 19.607], [7.687, 9.554, 15.921], [1.72, 8.483, 22.277], [10.077, 7.974, 18.203], [1.948, 2.061, 17.762], [1.734, 8.823, 20.139], [5.219, 1.799, 23.807], [5.22, 3.238, 22.279], [5.224, 8.484, 22.278], [1.715, 7.044, 23.807], [6.972, 9.895, 21.796], [10.466, 5.898, 23.382], [6.982, 9.699, 19.646], [1.647, 3.344, 20.152], [1.722, 3.236, 22.277], [3.468, 5.897, 23.384], [1.364, 6.129, 19.664], [8.719, 1.798, 23.806], [6.972, 4.643, 21.798], [0.003, 9.534, 19.424], [7.23, 0.966, 19.024], [8.563, 2.066, 18.691], [0.444, 4.607, 17.775], [4.543, 5.043, 12.97], [1.184, 9.808, 17.587], [7.218, 8.842, 17.825], [5.99, 8.59, 15.217], [2.229, 6.051, 18.102], [4.08, 0.148, 12.403], [4.06, 6.476, 15.396], [6.096, 9.034, 13.38], [1.597, 6.571, 12.594], [8.797, 7.774, 16.067], [2.418, 1.968, 14.398], [3.01, 3.631, 14.884], [3.96, 9.648, 17.192], [3.261, 0.84, 17.243], [8.955, 8.739, 12.888], [6.465, 6.173, 18.682], [1.397, 6.692, 16.642], [4.298, 9.364, 13.652], [4.482, 2.151, 17.309], [4.331, 4.831, 14.634], [3.396, 7.373, 18.341]]}, "structure_after_r2SCAN": {"cell_angstrom": [10.5, 10.5, 29.0], "elements": "Si O O O O Si Si O O O Si O Si O O Si Si O Si Si O O O O O O O Si O O Si O O O O O O O Si O Si Si O O Si O Si O O O O Si O O O O Si O O O Si O O Si O O Si O O Si Si Si O Hf Hf O O O O O O O O Hf O Hf O O O O O Hf O Hf O Hf O O O O O Hf Hf O O Hf Hf O O O O O Hf Hf O O O O Hf Hf O O O O Hf Hf O O O O Hf Hf O O Hf Hf O Hf Hf O O O Hf O Al O O O O O W Al O Al O O Al O O Al Al O O O O W O", "tags": "00000101101101110010101010110010110000110110010101101101111000011010010022122212111111222121212112212111221211122211112212211211122222211221221111111111111111111111111", "positions_angstrom": [[2.89, 8.423, 5.763], [7.888, 6.806, 6.112], [8.286, 2.009, 7.09], [9.665, 8.575, 5.615], [4.387, 8.602, 5.188], [8.976, 2.598, 11.484], [6.776, 9.222, 8.645], [4.25, 3.723, 9.58], [0.854, 4.156, 12.806], [8.072, 8.752, 7.781], [1.297, 7.929, 13.333], [10.278, 5.631, 10.745], [1.938, 3.24, 6.83], [7.048, 0.015, 9.561], [9.0, 3.191, 13.002], [8.91, 5.235, 9.909], [1.843, 8.073, 8.304], [3.144, 2.26, 6.351], [9.668, 4.19, 16.62], [1.388, 6.0, 6.305], [5.822, 2.055, 10.558], [4.971, 0.527, 5.598], [3.529, 10.061, 10.872], [1.742, 9.541, 5.406], [7.656, 5.974, 10.587], [8.966, 5.626, 8.3], [10.119, 4.398, 15.093], [10.37, 3.43, 13.841], [0.643, 9.047, 7.763], [0.4, 2.81, 6.526], [0.726, 1.319, 9.965], [2.182, 4.626, 6.067], [6.354, 7.577, 12.324], [8.657, 3.657, 10.294], [7.006, 9.18, 5.353], [5.868, 2.868, 6.042], [1.496, 6.551, 7.837], [10.315, 5.756, 6.008], [2.105, 9.387, 10.813], [6.377, 8.052, 9.683], [8.16, 8.385, 6.187], [6.686, 0.758, 10.942], [8.044, 1.296, 11.585], [10.125, 0.452, 6.136], [8.85, 5.644, 6.676], [0.896, 10.262, 10.237], [0.329, 9.528, 6.225], [2.1, 8.062, 9.88], [4.987, 1.571, 8.102], [2.208, 1.98, 10.213], [1.63, 9.125, 12.34], [9.874, 1.693, 7.107], [10.433, 2.021, 11.171], [5.873, 10.441, 12.097], [2.157, 7.042, 5.328], [8.577, 8.332, 11.228], [7.195, 7.475, 10.958], [2.229, 4.708, 10.744], [10.225, 8.027, 13.758], [5.635, 9.435, 7.518], [4.702, 1.822, 6.509], [6.578, 3.609, 8.404], [3.113, 8.473, 7.38], [1.072, 5.288, 11.677], [1.954, 8.246, 14.786], [1.97, 3.516, 8.415], [2.689, 3.483, 9.827], [10.328, 1.296, 8.592], [8.047, 4.34, 6.212], [5.433, 2.737, 9.158], [7.188, 3.207, 6.934], [5.518, 9.542, 5.905], [3.374, 1.998, 21.9], [10.374, 0.528, 23.293], [0.128, 8.295, 16.204], [6.87, 1.997, 21.904], [5.119, 4.485, 23.669], [5.125, 6.926, 23.72], [5.138, 8.692, 20.026], [5.126, 9.734, 23.666], [9.37, 2.577, 16.945], [2.354, 0.657, 15.605], [8.608, 8.714, 20.072], [3.396, 9.184, 19.27], [0.579, 2.097, 14.472], [10.358, 4.502, 19.694], [10.371, 4.526, 21.712], [10.368, 7.249, 21.907], [10.379, 9.777, 21.708], [9.655, 10.104, 15.843], [1.627, 9.732, 23.664], [3.946, 8.482, 15.447], [3.371, 4.526, 21.714], [3.263, 2.735, 19.166], [10.372, 2.0, 21.906], [6.829, 4.48, 19.566], [9.824, 0.73, 18.592], [3.372, 7.247, 21.91], [8.62, 4.485, 23.668], [8.431, 5.153, 16.842], [6.876, 7.245, 21.901], [0.396, 1.052, 16.705], [8.124, 6.831, 17.88], [3.161, 4.484, 17.962], [1.626, 1.673, 23.716], [3.375, 0.527, 23.291], [6.136, 2.467, 16.525], [8.618, 6.93, 23.727], [7.752, 9.481, 13.76], [7.124, 3.182, 18.033], [8.761, 3.119, 19.964], [3.378, 9.772, 21.709], [6.872, 5.779, 23.296], [8.62, 3.115, 22.195], [5.084, 3.364, 19.982], [3.411, 1.532, 13.087], [5.739, 3.935, 15.19], [6.902, 0.822, 15.934], [6.871, 0.53, 23.295], [8.622, 8.365, 22.192], [3.407, 0.656, 19.115], [1.62, 4.482, 23.668], [8.626, 9.738, 23.66], [8.727, 5.67, 19.511], [7.636, 9.455, 15.863], [1.622, 8.363, 22.192], [9.981, 7.872, 18.121], [1.862, 1.958, 17.692], [1.632, 8.716, 20.064], [5.12, 1.678, 23.722], [5.121, 3.117, 22.194], [5.125, 8.363, 22.193], [1.616, 6.924, 23.722], [6.873, 9.775, 21.711], [10.367, 5.778, 23.298], [6.89, 9.585, 19.564], [1.547, 3.231, 20.074], [1.623, 3.115, 22.192], [3.369, 5.777, 23.3], [1.262, 6.027, 19.577], [8.62, 1.678, 23.722], [6.873, 4.523, 21.713], [-0.091, 9.422, 19.343], [7.154, 0.852, 18.97], [8.472, 1.954, 18.594], [0.353, 4.486, 17.711], [4.401, 4.984, 12.941], [1.112, 9.704, 17.524], [7.149, 8.734, 17.748], [5.938, 8.497, 15.155], [2.146, 5.962, 18.026], [4.073, 0.134, 12.404], [3.998, 6.407, 15.392], [6.043, 8.963, 13.336], [1.591, 6.557, 12.554], [8.724, 7.661, 15.975], [2.374, 1.91, 14.37], [2.9, 3.582, 14.898], [3.904, 9.569, 17.144], [3.184, 0.747, 17.187], [8.902, 8.634, 12.856], [6.366, 6.043, 18.572], [1.296, 6.563, 16.56], [4.253, 9.316, 13.611], [4.409, 2.055, 17.232], [4.228, 4.764, 14.609], [3.299, 7.29, 18.283]]}, "run_times": ["melt and quench of 2 cells with the learned potential PET-MAD, 64 runs (167 atoms): 2,477 to 5,431 s each on 4 vCPUs (AMD EPYC, Intel Xeon).", "r²SCAN relaxation, 128 runs (167 atoms): 90 to 1,024 s each on 16 vCPUs (AMD EPYC, Intel Xeon).", "HSE06 single point, 4 runs (167 atoms): 403 to 511 s each on 16 vCPUs (AMD EPYC)."]}